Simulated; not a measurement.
{"formula": "CoGa2Se4", "space_group": "P-3m1", "property": "relaxed structure and formation energy", "method": {"name": "r²SCAN+rVV10", "program": "dft", "known_error": "On layered crystals in our tests, it missed measured formation enthalpies by 0.08 eV per atom and volumes by 1.9% on average. Its competing phases and elements may have used any of our builds. Put on one zero, their energies agreed within 0.13 meV per atom in nine of ten, but about one magnetic run in fifty ended in another state."}, "notes": ["A learned potential took the relaxation's first steps, and DFT finished it. No distortion of lower symmetry was looked for, except any that an order of spins or orbitals brings, so the crystal may be unstable against one.", "The hull is built from a list of measured and predicted phases of these elements, in the same method. Most of those were relaxed by a learned potential and then loosely by DFT, which in a few left the potential's cell as it was.", "In our tests the cohesive energies of 22 transition metals missed by 0.4 eV per atom on average, and a compound carries its elements' errors in proportion.", "The states at the Fermi level are averaged over about 0.1 eV.", "A label such as Se1 counts that element's sites, in the structure's order.", "Without a U, r²SCAN+rVV10 can turn an insulating sulfide or selenide with moments into a metal, as r²SCAN did GaV₄S₈ in our tests, though most such metals had no gap in HSE06 either.", "r²SCAN+rVV10 can give a metal moments that are too large, or that the real one lacks, and can choose the wrong order."], "caution": "Some of these results are doubtful; see the notes after them.", "structure": {"cell": {"a": 3.76, "c": 12.634}, "sites": [["Co", "1a", 0, 0, 0], ["Ga", "2d", "1/3", "2/3", 0.2801], ["Se", "2d", "1/3", "2/3", 0.0931], ["Se", "2d", "1/3", "2/3", 0.6299]], "relaxed_in": "r²SCAN+rVV10", "before_relaxation": {"source": "a calculated one, made by putting other elements into a structure from the Materials Project or the Crystallography Open Database and relaxing it with the learned potential PET-OMat", "space_group": "P-3m1", "cell": {"a": 3.81, "c": 13.362}, "sites": [["Co", "1a", 0, 0, 0], ["Ga", "2d", "1/3", "2/3", 0.2665], ["Se", "2d", "1/3", "2/3", 0.0846], ["Se", "2d", "1/3", "2/3", 0.6459]]}}, "values": {"formation_energy_eV_per_atom": -0.562, "energy_above_hull_meV_per_atom": 31, "cohesive_energy_eV_per_atom": 3.68, "band_gap_eV": 0.0, "states_at_fermi_level_per_eV_per_atom": 0.17, "unenhanced_sommerfeld_coefficient_mJ_per_K2_per_mol_of_atoms": 0.39, "density_g_per_cm3": 5.52, "volume_Å3_per_atom": 22.09, "magnetic_order": "ferromagnetic", "kind_of_order_is_decided_in_this_method": false, "net_moment_μB_per_formula_unit": 1.0, "dimensions_of_bonding": 2, "is_polar": false, "nearest_neighbours_Å": {"Ga–Se": 2.36, "Co–Se": 2.47}, "neighbours": {"Co": "6 Se at 2.47 Å [CoSe₆ octahedron, angles 81 to 99°]", "Ga": "4 Se (1 at 2.36 and 3 at 2.45 Å) [GaSe₄ tetrahedron, angles 100 to 118°]", "Se1": "1 Ga at 2.36 Å and 3 Co at 2.47 Å", "Se2": "3 Ga at 2.45 Å"}, "shortest_distances_of_other_pairs_Å": {"Co–Co": 3.76, "Ga–Ga": 3.76}, "lowest_mixture_of_other_formulas": [{"formula": "Ga2Se3", "space_group": "Cc", "share_of_atoms": 0.714, "formation_energy_eV_per_atom": -0.694, "structure_is_from": "the Materials Project"}, {"formula": "Co3Se4", "space_group": "Fd-3m", "share_of_atoms": 0.25, "formation_energy_eV_per_atom": -0.346, "structure_is_from": "the Materials Project"}, {"formula": "Co", "share_of_atoms": 0.036}], "energy_above_that_mixture_meV_per_atom": 21}, "notes_on_the_results": {"notes": ["Through its 6 Se, Co shares edges with 6 Co, and corners with 6 Ga. Through its 4 Se, Ga shares corners with 3 Co and 6 Ga (Ga–Se–Ga 100°).", "The strongest bonds, judged by their lengths, form layers, and the shortest contact between those is Se–Se at 3.93 Å.", "The formation energy is relative to ferromagnetic fcc Co (lower in r²SCAN+rVV10 than its usual form), α-Ga and trigonal Se.", "The crystal lies 31 meV per atom above another structure of this formula, one built by analogy with a form of MnGa₂Se₄, in space group I-4. That structure has a formation energy of −0.593 eV per atom and 23.4 Å³ per atom, and is listed with 7 atoms in its primitive cell. On its own mesh of k-points, that structure's gap is 1.1 eV in r²SCAN+rVV10 (a full calculation may find another magnetic order, and a gap that differs by about 1 eV).", "The magnetic order is undecided, since the lowest states are too close to rank with confidence.", "The Co ions lie on a symmetry axis and, by a rough count from the net moment, may have their d level partly filled, and no run started from a Jahn–Teller distortion that alternates from ion to ion. So r²SCAN+rVV10 could have missed a gap that needs such a distortion, or an order of the orbitals or charges.", "Its electrons could fill whole bands, but these overlap the next by at least 1.32 eV."]}, "run_times": {"relaxation_and_ground_state": ["r²SCAN+rVV10 single point, 8 runs: from 6 s (7 atoms, 72 k-points, spin-polarised) to 75 s (14 atoms, 288 k-points, spin-polarised, light settings) on 4 vCPUs, summing to 2.9 min.", "r²SCAN+rVV10 single point, 4 runs (spin-polarised, light settings): from 3 s (14 atoms, 216 k-points) to 4 s (28 atoms, 144 k-points) on one H100 GPU, summing to 15 s.", "r²SCAN+rVV10 single point, 2 runs (spin-polarised, light settings): 13 s (28 atoms, 108 k-points) and 13 s (14 atoms, 200 k-points) on 16 vCPUs (AMD EPYC).", "r²SCAN+rVV10 relaxation (7 atoms, 300 k-points, spin-polarised, 8 steps): 34 s on 4 vCPUs (Intel Xeon Platinum 8488C).", "r²SCAN+rVV10 relaxation, 3 runs (spin-polarised): from 4 s (14 atoms, 112 k-points, 2 steps) to 7 s (14 atoms, 112 k-points, 9 steps) on one H100 GPU, summing to 14 s.", "r²SCAN+rVV10 relaxation (14 atoms, 338 k-points, spin-polarised, 4 steps): 19 s on 16 vCPUs (AMD EPYC).", "r²SCAN+rVV10 single point with band energies (7 atoms, 676 k-points, bands at 184 k-points, spin-polarised): 3 s on one H100 GPU.", "r²SCAN+rVV10 single point with band energies, 2 runs (7 atoms, 676 k-points, spin-polarised): 33 s (bands at 21 k-points) and 49 s (bands at 24 k-points) on 4 vCPUs (Intel Xeon).", "Together these used 31 vCPU-minutes and 33 s of an H100."]}}